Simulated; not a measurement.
{"formula": "CaC", "space_group": "C2/m", "property": "orbital make-up of the electronic states", "method": {"name": "r²SCAN+rVV10, with Löwdin's projections of the states", "program": "our DFT code", "known_error": "In our tests on 61 crystals, our DFT code and VASP agreed within 0.05 eV on a centre and 1 point on a share nine times in ten, but another choice of orbitals often changes a share by 10 to 60% of itself, and typically moves a centre by 0.1 eV, or by 0.3 for an early metal's d and 0.7 for a metal's p."}, "notes": ["Our DFT code projects the states on free atoms' orbitals, made orthogonal by Löwdin's method, and our own script averages over energy, so counts and shares are approximate.", "A shell's centre is the mean energy of the middle 80% of its filled states, over all its element's atoms, and its marks are the means around their 10% and 90% points. Its count includes its share of the bonds, so a formally empty shell has one too.", "Energies are from the Fermi level, and states are counted down to −17 eV. A shell may have gaps between its marks, so its centre is a mean and needn't be a level. Weight in a distant band can pull a mark far out, and the centre too.", "Densities of states are of both spins, and are converged to about 5%, except beside narrow peaks and in dips. Those at the Fermi level are averaged over about 0.1 eV, so beside a steep edge they take in its tail.", "The rest of the states lies in shells that aren't named, such as most elements' outer s, or in no orbital, as between the atoms. Most metals' empty p shells aren't projected on, so their neighbours' counts and shares take in part of that weight.", "The empty d shell of Ca is projected on for the shares, and not for the counts.", "The d shell of Ca is wide enough to take in part of the neighbours' states, so its weight at the Fermi level can be too high."], "values": {"filled_shells": {"C 2p": {"electrons_per_atom": 3.4, "centre_eV": -4.75, "lower_mark_eV": -9.4, "upper_mark_eV": -2.5}}, "states_at_the_fermi_level_per_eV_per_atom": 0.49, "mean_states_per_eV_per_atom_in_ranges_from_the_fermi_level": {"−1.5 to 0 eV": 0.32, "−0.3 to 0 eV": 0.38, "0 to 0.3 eV": 0.58, "0 to 1.5 eV": 0.52}, "shares_at_the_fermi_level_percent": {"Ca 3d": 56, "C 2p": 21, "the rest": 23}, "states_at_the_fermi_level_per_eV_per_atom_of_its_element": {"Ca 3d": 0.54, "C 2p": 0.2}}, "structure": {"cell": {"a": 7.187, "b": 3.73, "c": 7.389, "beta": 116.11}, "sites": [["Ca", "4i", 0.2346, 0, 0.2341], ["C", "4i", 0.4534, 0, 0.0564]], "relaxed_in": "r²SCAN+rVV10", "starting_structure": "a calculated one from the Open Quantum Materials Database"}, "ground_state": {"method": "r²SCAN+rVV10", "program": "our DFT code", "energy_above_hull_meV_per_atom": 130, "magnetic_order": "none"}, "notes_on_the_results": {"notes": ["Within 1.5 eV of the Fermi level the density of states, per eV and atom and averaged over about 0.1 eV, is highest (0.81) at +1.45 eV. Within 1.5 eV of the Fermi level it is lowest (0.15) at the lower end of that range."]}, "run_times": {"this_property": ["Our DFT code, r²SCAN+rVV10 single point with density of states, 2 runs (4 atoms, 11×11×11 k-mesh, 21×21×21 k-mesh for the density of states): 23 to 24 s each on 16 vCPUs (AMD EPYC).", "Of these, the runs added for the analysis of the shells (methods run: r²SCAN+rVV10) used 6.1 vCPU-minutes.", "Of these, the runs added for the analysis of the Fermi level (methods run: r²SCAN+rVV10) used 6.4 vCPU-minutes.", "A calculation may also rest on runs that weren't added for it."]}}